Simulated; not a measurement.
{"formula": "Sc3TiCo2", "space_group": "Cmcm", "property": "magnetic ground state among collinear orders", "method": {"name": "r²SCAN", "program": "dft", "known_error": "On metals of V to Ni other than oxides and halides in our tests, it told rightly whether a magnet has a net moment or is an antiferromagnet in 82 of 96, made strong magnets' net moments 14% too large on average, and gave moments to 13 of 22 that have no magnetic order. Its competing phases and elements may have used any of our builds. Put on one zero, their energies agreed within 0.13 meV per atom in nine of ten, but about one magnetic run in fifty ended in another state."}, "notes": ["The moments are spins alone, and a site's is that within a sphere whose radius is about 0.4 of its atom's shortest bond.", "A label such as Sc1 counts that element's sites, in the structure's order.", "The polarisation is averaged over about 0.1 eV.", "Moments that are too large can reverse the polarisation's sign, as they do in iron.", "r²SCAN puts the magnetic metals Cr, Fe and Co too low in energy beside many of their compounds, so one that has been made can seem unstable, most of all where that element is among its competing phases.", "In our tests r²SCAN made most magnetic metals' net moments too large, a few by over half. A weak moment can be several times too large, and even a large one may not be real."], "caution": "Some of these results are doubtful; see the notes after them.", "structure": {"cell": {"a": 8.635, "b": 8.838, "c": 5.549}, "sites": [["Sc", "4c", 0, 0.0809, 0.25], ["Sc", "8g", 0.1799, 0.7529, 0.25], ["Ti", "4c", 0, 0.4391, 0.25], ["Co", "8e", 0.2648, 0, 0]], "relaxed_in": "r²SCAN", "starting_structure": "a calculated one from the Alexandria database"}, "values": {"magnetic_order": "ferrimagnetic", "kind_of_order_is_decided_in_this_method": true, "net_moment_μB_per_formula_unit": 1.88, "magnetisation_T": 0.21, "site_moments_μB": {"Sc1": 0.39, "Sc2": 0.23, "Ti": 0.81, "Co": -0.57}, "spin_polarisation_at_fermi_level_percent": 11, "list_of_orders": [{"order": "the ground state's order (spins opposed in all of the Co–Ti pairs at 2.52 Å, all of the Co–Sc1 pairs at 2.77 Å and none of the Co–Co pairs at 4.06 Å)", "energy_meV_per_magnetic_atom": -42}, {"order": "spins opposed in all of the Co–Ti pairs at 2.52 Å and none of the Co–Co pairs at 4.06 Å (0.1 μB on Sc)", "energy_meV_per_magnetic_atom": -17.3}, {"order": "spins opposed in half of the Co–Ti pairs at 2.52 Å and none of the Co–Co pairs at 4.06 Å (0.1 μB on Sc and 0.4 μB on Ti)", "energy_meV_per_magnetic_atom": -11.8}, {"order": "no moments", "energy_meV_per_magnetic_atom": 0}]}, "ground_state": {"method": "r²SCAN", "program": "dft", "energy_above_hull_meV_per_atom": 117}, "notes_on_the_results": {"notes": ["By their coarse meshes of k-points, the list's energies can be several meV off.", "Spins are opposed in all of the Co–Ti pairs at 2.52 Å and in none of the Co–Co pairs at 2.77 Å.", "This is the lowest state found from 30 collinear starts. The list's distances and energies, per Ti or Co atom, are from rougher runs with fewer k-points, on one structure close to the final one. With the two compared states relaxed and with the full k-points, this state lies 31 meV per Ti or Co atom below the state without moments. The list leaves out further states, from −9.0 up."]}}